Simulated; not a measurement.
{"formula": "YbCu", "space_group": "Pnma", "property": "surface energy and work function", "of": {"face": "(1 0 0)", "termination": "Yb, with Cu at 1.09 Å beneath it as cut"}, "method": {"name": "r²SCAN on a slab", "program": "dft", "known_error": "In our r²SCAN tests, work functions were 0.2 eV too low on average and up to 0.7 (37 faces of 16 crystals), and five elements' mean surface energies within 21% of measurement; compounds' are untested."}, "notes": ["The surface stress is rough: in our test on one face of a metal, it went from 0.8 to 1.9 N/m with the mesh and the thickness.", "The cut breaks 25.6 Yb–Cu (2.93 to 2.98 Å) and 17.1 Yb–Yb (3.64 Å) bonds per nm², for the two new faces together.", "The slab is bare and stoichiometric. A learned potential (PET-OMat) chose its cut and starting positions, from which r²SCAN relaxed it. A reconstruction may have been missed, and no other thickness was tried.", "The values leave out spin–orbit coupling.", "The remaining notes are on the crystal's structure and ground state.", "r²SCAN binds trivalent Yb too weakly, by about 0.6 eV for each Yb atom beyond its usual error, and divalent YbCl₂ by 0.4, in our tests against measurement. It also puts Yb's filled 4f levels too high, which narrows the gap of a compound of divalent Yb or closes it."], "caution": "The crystal's structure or ground state is in some doubt; see the notes after the results.", "values": {"surface_energy_J_per_m2": 1.07, "work_function_eV": 2.58, "tensile_surface_stress_averaged_over_directions_N_per_m": 0.9, "outer_atoms_move_out_from_slab_middle_A": {"Yb": -0.13}}, "structure": {"cell": {"a": 7.36, "b": 4.189, "c": 5.586}, "sites": [["Yb", "4c", 0.1798, 0.25, 0.1279], ["Cu", "4c", 0.0323, 0.25, 0.6142]], "relaxed_in": "r²SCAN", "starting_structure": "a measured one from the Crystallography Open Database", "slab": {"atoms": 16, "thickness_A": 14.7, "surface_cell": {"a": 4.19, "b": 5.59, "gamma": 90.0}}}, "ground_state": {"method": "r²SCAN", "program": "dft", "energy_above_hull_meV_per_atom": 0, "magnetic_order": "none"}, "notes_on_the_results": {"notes": ["Another cut of this face gives 1.26 J/m².", "The remaining notes are on the crystal's structure and ground state.", "Its volume ends 7% smaller than in the measured structure from which it began, which is beyond the usual error.", "Spin–orbit coupling takes the ground state's density of states at the Fermi level from 0.81 to 2.38 per eV per atom. So large a change may come from a sharp peak, and is then unreliable."]}, "run_times": {"this_property": ["The learned potential PET-OMat, first guess at the structure, which DFT may not use (8 atoms): 11 s on 4 vCPUs (AMD EPYC).", "The learned potential PET-OMat, screening and relaxations of candidate slabs, 3 runs (at most 112 atoms): from 37 s (1 face) to 3.3 min (14 faces) on 16 vCPUs (AMD EPYC), summing to 5.0 min.", "r²SCAN relaxation in a fixed cell, 4 runs (cell with vacuum): from 17 s (16 atoms, 63 k-points, 4 steps) to 68 s (40 atoms, 28 k-points, 4 steps) on 16 vCPUs (AMD EPYC), summing to 2.5 min.", "r²SCAN single point, 7 runs: from 14 s (8 atoms, 1,170 k-points) to 84 s (40 atoms, 50 k-points, cell with vacuum) on 16 vCPUs, summing to 5.2 min.", "Together these used 3.4 vCPU-hours.", "These runs were for 4 cuts of its faces together."]}}